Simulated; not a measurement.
{"material": "Cmcm V₂B₃(010) on Fm-3m HfN(100)", "family": "joints between two conductors", "design": {"substrate": "HfN", "film": "V2B3", "fit": 1}, "method": "One abrupt interface between two stoichiometric slabs in vacuum, at 0 K, with the film strained to the substrate. Indices are on the axes of each space group's standard setting. Each crystal was relaxed beforehand in r²SCAN+rVV10 in VASP. The learned potential PET-MAD ranked its faces and endings, and with D3 chose the arrangement, and but for magnetic metals and some other magnets set the film's thinning and inner displacements and each slab's far face, which DFT holds as they are. r²SCAN+rVV10 in our DFT code (PAW, 480 eV, dipole correction) relaxed up to 6 Å on each side of the interface, and the same atoms of each slab alone, for up to three pairs of endings. The values are those of the pair with the highest work of separation less the cost of its two cuts, which is the potential's less what the bare slabs gain in DFT.", "check_against_measurements": {"summary": "The works were compared with published values for 30 pairs. The 6 pairs of solid elements, whose values rest on estimated surface energies, were 0.27 J/m² off (root mean square), but the 24 of a metal on a carbide, nitride or boride, mostly measured as liquid drops and then raised by 28% (the median by which the solid metals' calculated surface energies exceed their liquids' measured surface tensions), were 1.3 J/m² too high on average, and their differences hardly beat predicting none (1.15 against 1.26 J/m²). The work functions of 41 faces, nearly all of elements, were 0.31 eV off, and 0.11 eV too low on average. Works between other compounds, and the distance, are unchecked. About a fifth of the library was added after this comparison: most of its magnets, ordered alloys and semimetals, every crystal of over 24 atoms, and those with Pr, Nd or a noble gas.", "properties": {"work of separation": {"bar": "missed, with an error in a change of 1.18 J/m², against a bar of 0.45 and 1.44 for predicting no change", "least_change_taken_as_resolved": "1.45 J/m²"}, "contact potential": {"bar": "missed, with an error in a change of 0.41 eV, against a bar of 0.30 and 0.82 for predicting no change", "least_change_taken_as_resolved": "0.45 eV"}}}, "warnings": ["Nothing tests how far the two crystals would react in time, or whether this interface could be grown. Other faces, endings or oxygen contents can give very different values."], "substrate": {"formula": "HfN", "space_group": "Fm-3m", "lattice_lengths_A": [4.514, 4.514, 4.514], "face": "(100)", "cells_in_the_ending": 1, "outer_planes_before_relaxing": "HfN, HfN at 2.3 Å", "on_the_relaxed_bare_face": "each element's outermost atom lies at a depth of 0.0 Å for N and 0.2 Å for Hf", "bare_work_function_eV": 2.17}, "film": {"formula": "V2B3", "space_group": "Cmcm", "lattice_lengths_A": [3.02, 18.328, 2.968], "face": "(010)", "cells_in_the_ending": 1, "outer_planes_before_relaxing": "V, B at 0.7 Å, B at 1.6 Å, V at 2.5 Å", "on_the_relaxed_bare_face": "each element's outermost atom lies at a depth of 0.0 Å for V and 0.6 Å for B", "note": "The lattice lengths are the unstrained crystal's, and the bare levels the strained film's.", "bare_work_function_eV": 4.11}, "fit": "9 cells of V₂B₃(010) on 8 of HfN(100), with [100] along [001], in 81.5 Å² and 276 atoms; the film is strained by +1.4% and −0.4% in the plane and +0.0% along its normal", "values": {"work_of_separation_J_per_m2": 2.78, "shortest_distance_across_A": 2.2, "contact_potential_eV": 1.95}, "standard_errors": {}, "definitions": {"work_of_separation_J_per_m2": "The energy to part the interface into two relaxed slabs, with the film still strained.", "shortest_distance_across_A": "The shortest distance between an atom of the substrate and one of the film.", "contact_potential_eV": "The film's work function less the substrate's, on the bare faces that join."}, "search": ["the learned potential PET-MAD, with D3's dispersion, relaxed 32 placings, and has a work of separation of 2.64 J/m² for this one", "HfN ends, before relaxing and in one cell of its face, in HfN, HfN at 2.3 Å", "V₂B₃ ends, before relaxing and in one cell of its face, in V, B at 0.7 Å, B at 1.6 Å, V at 2.5 Å"], "other_endings": [], "bonding": "shortest distance across 2.20 Å (V–N, the film's atom first); contacts within 1.17 times their covalent radii and 0.7 Å of both atoms' shortest: V–N 6.1 per nm² at 2.20–2.58 Å, V–Hf 14.7 per nm² at 2.58–2.81 Å, B–Hf 4.9 per nm² at 2.90–2.91 Å", "structure": {"cell_A": [[6.384, 6.384, 0.0], [-6.384, 6.384, 0.0], [0.0, 0.0, 43.2]], "symbols": "Hf N Hf N Hf N Hf N Hf N Hf N Hf N Hf N Hf N Hf N Hf N Hf N Hf N Hf N Hf N Hf N Hf N Hf N Hf N Hf N Hf N Hf N Hf N Hf N Hf N Hf N Hf N Hf N Hf N Hf N Hf N Hf N Hf N Hf N Hf N Hf N Hf N Hf N Hf N Hf N Hf N Hf N Hf N Hf N Hf N Hf N Hf N Hf N V B B V B B V B B V V B B V B B V B B V V B B V B B V B B V V B B V B B V B B V V B B V B B V B B V V B B V B B V B B V V B B V B B V B B V V B B V B B V B B V V B B V B B V B B V V B B V B B V B B V V B B V B B V B B V V B B V B B V B B V V B B V B B V B B V V B B V B B V B B V V B B V B B V B B V V B B V B B V B B V V B B V B B V B B V V B B V B B V B B V", "substrate_atoms": 96, "positions_from_the_learned_potential_A": [[-1.59, 4.79, 6.71], [-3.19, 3.19, 6.51], [-3.19, 3.19, 8.87], [-1.59, 4.79, 8.85], [-1.6, 4.79, 11.12], [-3.19, 3.19, 11.12], [-3.19, 3.2, 13.37], [-1.6, 4.79, 13.41], [-1.6, 4.79, 15.66], [-3.19, 3.2, 15.68], [-3.18, 3.21, 18.03], [-1.6, 4.79, 18.09], [-1.59, 7.98, 6.71], [-3.19, 6.38, 6.51], [-3.19, 6.38, 8.87], [-1.59, 7.98, 8.85], [-1.6, 7.98, 11.12], [-3.19, 6.38, 11.12], [-3.19, 6.38, 13.39], [-1.6, 7.98, 13.38], [-1.57, 7.97, 15.64], [-3.19, 6.38, 15.66], [-3.24, 6.42, 17.89], [-1.55, 7.98, 17.86], [-4.78, 7.98, 6.71], [-6.38, 6.38, 6.51], [-6.38, 6.38, 8.87], [-4.78, 7.98, 8.85], [1.6, 1.6, 11.12], [0.0, 0.0, 11.12], [6.38, 6.38, 13.38], [1.6, 1.6, 13.38], [1.59, 1.6, 15.65], [6.38, 6.38, 15.65], [-6.35, 6.41, 17.86], [1.59, 1.6, 17.94], [1.6, 4.79, 6.71], [0.01, 3.19, 6.51], [0.0, 3.19, 8.87], [1.6, 4.79, 8.85], [1.6, 4.79, 11.12], [0.0, 3.19, 11.12], [-0.0, 3.2, 13.39], [1.6, 4.79, 13.38], [1.59, 4.82, 15.64], [-0.01, 3.2, 15.66], [0.03, 3.15, 17.89], [1.6, 4.84, 17.86], [1.6, 7.98, 6.71], [0.01, 6.38, 6.51], [0.0, 6.38, 8.87], [1.6, 7.98, 8.85], [1.6, 7.98, 11.12], [0.0, 6.38, 11.12], [-0.01, 6.38, 13.36], [1.6, 7.98, 13.32], [1.59, 7.98, 15.58], [-0.01, 6.38, 15.68], [-0.01, 6.37, 18.03], [1.6, 7.98, 17.6], [-4.78, 4.79, 6.71], [0.01, 9.58, 6.51], [0.0, 9.57, 8.87], [-4.78, 4.79, 8.85], [-4.79, 4.79, 11.12], [-0.0, 9.58, 11.12], [-0.01, 9.58, 13.36], [1.6, 11.17, 13.38], [1.6, 11.14, 15.64], [-0.01, 9.58, 15.67], [-0.02, 9.59, 17.99], [1.59, 11.12, 17.87], [-1.59, 11.17, 6.71], [-3.19, 9.58, 6.51], [-3.19, 9.57, 8.87], [-1.59, 11.17, 8.85], [4.79, 4.79, 11.12], [3.19, 3.19, 11.12], [3.19, 3.19, 13.38], [-1.6, 11.17, 13.39], [4.78, 4.79, 15.65], [3.19, 3.2, 15.65], [3.16, 3.16, 17.86], [4.79, 4.79, 18.01], [-1.59, 1.6, 6.71], [3.2, 6.38, 6.51], [3.19, 6.38, 8.87], [-1.59, 1.6, 8.85], [-1.6, 1.6, 11.12], [3.19, 6.38, 11.12], [3.2, 6.38, 13.36], [-1.6, 1.6, 13.38], [4.76, 7.99, 15.64], [3.2, 6.38, 15.67], [3.21, 6.37, 18.0], [4.74, 7.98, 17.87], [1.6, 3.73, 36.69], [1.6, 1.6, 36.18], [2.66, 4.8, 35.21], [2.66, 2.67, 34.31], [2.66, 4.8, 33.48], [1.6, 1.6, 32.63], [1.6, 3.73, 31.76], [3.73, 3.73, 30.9], [2.66, 4.79, 29.96], [2.66, 2.67, 29.3], [2.66, 4.8, 27.66], [2.66, 2.67, 26.99], [1.6, 3.73, 26.05], [3.73, 3.73, 25.19], [1.6, 3.73, 24.33], [2.65, 2.66, 23.48], [0.53, 2.67, 22.62], [2.64, 2.65, 21.73], [1.58, 3.7, 20.84], [1.6, 1.6, 20.05], [3.72, 5.86, 36.69], [3.72, 3.73, 36.18], [4.79, 6.92, 35.21], [4.79, 4.8, 34.31], [4.79, 6.92, 33.48], [3.72, 3.73, 32.63], [3.73, 5.86, 31.76], [5.85, 5.86, 30.9], [4.79, 6.92, 29.96], [4.79, 4.8, 29.3], [4.79, 6.92, 27.66], [4.79, 4.8, 26.99], [3.72, 5.86, 26.05], [5.85, 5.86, 25.19], [3.72, 5.86, 24.34], [4.79, 4.8, 23.51], [2.65, 4.8, 22.64], [4.79, 4.8, 21.82], [3.71, 5.87, 20.85], [3.79, 3.8, 20.29], [-0.53, 1.6, 36.69], [5.85, 5.86, 36.18], [0.53, 2.67, 35.21], [0.53, 0.54, 34.31], [0.53, 2.67, 33.48], [5.85, 5.86, 32.63], [-0.53, 1.6, 31.76], [1.6, 1.6, 30.9], [0.53, 2.67, 29.96], [0.53, 0.54, 29.3], [0.53, 2.67, 27.66], [0.53, 0.54, 26.99], [-0.53, 1.6, 26.05], [1.6, 1.6, 25.19], [-0.53, 1.61, 24.33], [0.54, 0.55, 23.48], [4.79, 6.93, 22.65], [0.55, 0.56, 21.73], [-0.5, 1.63, 20.84], [5.78, 5.8, 20.3], [-2.66, 7.99, 36.69], [-2.66, 5.86, 36.18], [-1.6, 9.05, 35.21], [-1.59, 6.92, 34.31], [-1.6, 9.05, 33.48], [-2.66, 5.86, 32.63], [-2.66, 7.99, 31.76], [-0.53, 7.99, 30.9], [-1.6, 9.05, 29.96], [-1.6, 6.92, 29.3], [-1.59, 9.05, 27.66], [-1.59, 6.92, 26.99], [-2.66, 7.99, 26.05], [-0.53, 7.99, 25.19], [-2.66, 7.99, 24.33], [-1.59, 6.92, 23.49], [-3.72, 6.92, 22.62], [-1.58, 6.94, 21.77], [-2.7, 7.97, 20.84], [-2.53, 5.73, 20.29], [-0.53, 10.11, 36.69], [-0.53, 7.98, 36.18], [0.53, 11.18, 35.21], [0.53, 9.05, 34.31], [0.53, 11.18, 33.48], [-0.53, 7.99, 32.63], [-0.53, 10.12, 31.76], [1.6, 10.12, 30.9], [0.53, 11.18, 29.96], [0.53, 9.05, 29.3], [0.53, 11.18, 27.66], [0.53, 9.05, 26.99], [-0.53, 10.12, 26.05], [1.6, 10.12, 25.19], [-0.53, 10.11, 24.34], [0.53, 9.05, 23.48], [-1.59, 9.04, 22.64], [0.54, 9.04, 21.73], [-0.52, 10.1, 20.85], [-0.64, 8.02, 20.19], [-4.79, 5.86, 36.69], [1.6, 10.11, 36.18], [-3.72, 6.92, 35.21], [-3.72, 4.8, 34.31], [-3.72, 6.92, 33.48], [1.6, 10.12, 32.63], [-4.79, 5.86, 31.76], [-2.66, 5.86, 30.9], [-3.72, 6.92, 29.96], [-3.72, 4.8, 29.3], [-3.72, 6.92, 27.66], [-3.72, 4.8, 26.99], [-4.79, 5.86, 26.05], [-2.66, 5.86, 25.19], [-4.79, 5.86, 24.33], [-3.72, 4.79, 23.49], [0.54, 11.18, 22.64], [-3.74, 4.78, 21.77], [-4.77, 5.9, 20.84], [1.56, 10.23, 20.18], [-0.53, 5.86, 36.69], [-0.53, 3.73, 36.18], [0.53, 6.92, 35.21], [0.53, 4.8, 34.31], [0.53, 6.92, 33.48], [-0.53, 3.73, 32.63], [-0.53, 5.86, 31.76], [1.6, 5.86, 30.9], [0.53, 6.92, 29.96], [0.53, 4.8, 29.3], [0.53, 6.92, 27.66], [0.53, 4.8, 26.99], [-0.53, 5.86, 26.05], [1.6, 5.86, 25.19], [-0.53, 5.86, 24.34], [0.53, 4.8, 23.49], [-1.59, 4.8, 22.65], [0.55, 4.81, 21.77], [-0.46, 5.93, 20.84], [-0.66, 3.86, 20.28], [1.6, 7.99, 36.69], [1.6, 5.86, 36.18], [2.66, 9.05, 35.21], [2.66, 6.92, 34.31], [2.66, 9.05, 33.48], [1.6, 5.86, 32.63], [1.6, 7.99, 31.76], [3.73, 7.99, 30.9], [2.66, 9.05, 29.96], [2.66, 6.92, 29.3], [2.66, 9.05, 27.66], [2.66, 6.92, 26.99], [1.6, 7.99, 26.05], [3.73, 7.99, 25.19], [1.6, 7.99, 24.34], [2.66, 6.92, 23.48], [0.54, 6.93, 22.63], [2.65, 6.93, 21.73], [1.6, 7.99, 20.8], [1.63, 5.75, 20.19], [-2.66, 3.73, 36.69], [3.72, 7.98, 36.18], [-1.6, 4.8, 35.21], [-1.59, 2.67, 34.31], [-1.6, 4.8, 33.48], [3.72, 7.99, 32.63], [-2.66, 3.73, 31.76], [-0.53, 3.73, 30.9], [-1.6, 4.79, 29.96], [-1.6, 2.67, 29.3], [-1.59, 4.8, 27.66], [-1.59, 2.67, 26.99], [-2.66, 3.73, 26.05], [-0.53, 3.73, 25.19], [-2.66, 3.73, 24.34], [-1.6, 2.67, 23.49], [2.65, 9.04, 22.63], [-1.61, 2.65, 21.77], [-2.73, 3.66, 20.84], [3.83, 7.95, 20.19]], "relaxed_positions_A": [[-1.59, 4.79, 6.71], [-3.19, 3.19, 6.51], [-3.19, 3.19, 8.87], [-1.59, 4.79, 8.85], [-1.6, 4.79, 11.12], [-3.19, 3.19, 11.12], [-3.19, 3.19, 13.37], [-1.6, 4.79, 13.37], [-1.6, 4.79, 15.66], [-3.18, 3.21, 15.7], [-3.17, 3.22, 18.05], [-1.6, 4.79, 17.98], [-1.59, 7.98, 6.71], [-3.19, 6.38, 6.51], [-3.19, 6.38, 8.87], [-1.59, 7.98, 8.85], [-1.6, 7.98, 11.12], [-3.19, 6.38, 11.12], [-3.2, 6.39, 13.4], [-1.6, 7.98, 13.34], [-1.55, 7.98, 15.61], [-3.19, 6.38, 15.69], [-3.22, 6.41, 17.94], [-1.55, 7.98, 17.84], [-4.78, 7.98, 6.71], [-6.38, 6.38, 6.51], [-6.38, 6.38, 8.87], [-4.78, 7.98, 8.85], [1.6, 1.6, 11.12], [0.0, 0.0, 11.12], [6.39, 6.39, 13.4], [1.6, 1.6, 13.36], [1.6, 1.6, 15.64], [6.38, 6.38, 15.68], [-6.36, 6.41, 17.92], [1.6, 1.6, 17.92], [1.6, 4.79, 6.71], [0.01, 3.19, 6.51], [0.0, 3.19, 8.87], [1.6, 4.79, 8.85], [1.6, 4.79, 11.12], [0.0, 3.19, 11.12], [0.01, 3.18, 13.4], [1.59, 4.79, 13.34], [1.59, 4.83, 15.61], [-0.01, 3.2, 15.69], [0.02, 3.17, 17.94], [1.6, 4.83, 17.84], [1.6, 7.98, 6.71], [0.01, 6.38, 6.51], [0.0, 6.38, 8.87], [1.6, 7.98, 8.85], [1.6, 7.98, 11.12], [0.0, 6.38, 11.12], [0.0, 6.39, 13.37], [1.6, 7.98, 13.3], [1.6, 7.98, 15.63], [-0.01, 6.37, 15.7], [-0.03, 6.36, 18.05], [1.6, 7.98, 17.66], [-4.78, 4.79, 6.71], [0.01, 9.58, 6.51], [0.0, 9.57, 8.87], [-4.78, 4.79, 8.85], [-4.79, 4.79, 11.12], [0.0, 9.58, 11.12], [0.0, 9.57, 13.37], [1.6, 11.17, 13.34], [1.6, 11.13, 15.61], [-0.01, 9.59, 15.7], [-0.03, 9.61, 18.05], [1.59, 11.13, 17.84], [-1.59, 11.17, 6.71], [-3.19, 9.58, 6.51], [-3.19, 9.57, 8.87], [-1.59, 11.17, 8.85], [4.79, 4.79, 11.12], [3.19, 3.19, 11.12], [3.18, 3.18, 13.4], [-1.6, 11.17, 13.36], [4.79, 4.79, 15.65], [3.2, 3.2, 15.68], [3.16, 3.16, 17.92], [4.79, 4.79, 17.96], [-1.59, 1.6, 6.71], [3.2, 6.38, 6.51], [3.19, 6.38, 8.87], [-1.59, 1.6, 8.85], [-1.6, 1.6, 11.12], [3.19, 6.38, 11.12], [3.19, 6.39, 13.37], [-1.6, 1.6, 13.34], [4.74, 7.98, 15.61], [3.21, 6.37, 15.7], [3.22, 6.35, 18.05], [4.74, 7.98, 17.84], [1.59, 3.73, 36.77], [1.6, 1.6, 36.25], [2.66, 4.79, 35.29], [2.66, 2.66, 34.39], [2.66, 4.79, 33.56], [1.6, 1.6, 32.71], [1.6, 3.73, 31.84], [3.72, 3.73, 30.98], [2.66, 4.79, 30.04], [2.66, 2.66, 29.38], [2.66, 4.79, 27.73], [2.66, 2.66, 27.07], [1.6, 3.73, 26.13], [3.72, 3.73, 25.27], [1.6, 3.72, 24.4], [2.65, 2.66, 23.54], [0.53, 2.66, 22.69], [2.64, 2.64, 21.78], [1.58, 3.7, 20.87], [1.6, 1.6, 20.12], [3.72, 5.85, 36.77], [3.72, 3.72, 36.25], [4.79, 6.92, 35.29], [4.79, 4.79, 34.39], [4.79, 6.92, 33.56], [3.72, 3.73, 32.71], [3.72, 5.86, 31.84], [5.85, 5.86, 30.98], [4.79, 6.92, 30.04], [4.79, 4.79, 29.38], [4.79, 6.92, 27.73], [4.79, 4.79, 27.07], [3.72, 5.86, 26.13], [5.85, 5.86, 25.27], [3.72, 5.86, 24.41], [4.79, 4.79, 23.57], [2.66, 4.79, 22.7], [4.79, 4.79, 21.86], [3.71, 5.87, 20.88], [3.78, 3.78, 20.35], [-0.53, 1.6, 36.77], [5.85, 5.85, 36.25], [0.53, 2.66, 35.29], [0.53, 0.54, 34.39], [0.53, 2.66, 33.56], [5.85, 5.86, 32.71], [-0.53, 1.6, 31.84], [1.6, 1.6, 30.98], [0.53, 2.66, 30.04], [0.53, 0.54, 29.38], [0.53, 2.66, 27.73], [0.53, 0.54, 27.07], [-0.53, 1.6, 26.13], [1.6, 1.6, 25.27], [-0.53, 1.6, 24.4], [0.54, 0.54, 23.54], [4.79, 6.92, 22.7], [0.55, 0.56, 21.78], [-0.5, 1.62, 20.87], [5.79, 5.8, 20.35], [-2.66, 7.98, 36.77], [-2.66, 5.85, 36.25], [-1.6, 9.05, 35.29], [-1.6, 6.92, 34.39], [-1.6, 9.05, 33.56], [-2.66, 5.86, 32.71], [-2.66, 7.98, 31.84], [-0.53, 7.98, 30.98], [-1.6, 9.05, 30.04], [-1.6, 6.92, 29.38], [-1.6, 9.05, 27.73], [-1.6, 6.92, 27.07], [-2.66, 7.98, 26.13], [-0.53, 7.98, 25.27], [-2.66, 7.98, 24.4], [-1.59, 6.92, 23.55], [-3.72, 6.92, 22.69], [-1.59, 6.94, 21.81], [-2.69, 7.97, 20.87], [-2.56, 5.76, 20.35], [-0.53, 10.11, 36.77], [-0.53, 7.98, 36.25], [0.53, 11.17, 35.29], [0.53, 9.05, 34.39], [0.53, 11.18, 33.56], [-0.53, 7.98, 32.71], [-0.53, 10.11, 31.84], [1.6, 10.11, 30.98], [0.53, 11.17, 30.04], [0.53, 9.05, 29.38], [0.53, 11.18, 27.73], [0.53, 9.05, 27.07], [-0.53, 10.11, 26.13], [1.6, 10.11, 25.27], [-0.53, 10.11, 24.41], [0.53, 9.05, 23.54], [-1.6, 9.04, 22.7], [0.54, 9.04, 21.79], [-0.52, 10.1, 20.88], [-0.62, 8.01, 20.25], [-4.79, 5.85, 36.77], [1.6, 10.11, 36.25], [-3.72, 6.92, 35.29], [-3.72, 4.79, 34.39], [-3.72, 6.92, 33.56], [1.6, 10.11, 32.71], [-4.79, 5.86, 31.84], [-2.66, 5.86, 30.98], [-3.72, 6.92, 30.04], [-3.72, 4.79, 29.38], [-3.72, 6.92, 27.73], [-3.72, 4.79, 27.07], [-4.79, 5.86, 26.13], [-2.66, 5.86, 25.27], [-4.79, 5.86, 24.4], [-3.73, 4.79, 23.55], [0.54, 11.18, 22.7], [-3.74, 4.78, 21.81], [-4.77, 5.89, 20.87], [1.57, 10.2, 20.25], [-0.53, 5.85, 36.77], [-0.53, 3.72, 36.25], [0.53, 6.92, 35.29], [0.53, 4.79, 34.39], [0.53, 6.92, 33.56], [-0.53, 3.73, 32.71], [-0.53, 5.86, 31.84], [1.6, 5.86, 30.98], [0.53, 6.92, 30.04], [0.53, 4.79, 29.38], [0.53, 6.92, 27.73], [0.53, 4.79, 27.07], [-0.53, 5.86, 26.13], [1.6, 5.86, 25.27], [-0.53, 5.86, 24.41], [0.53, 4.79, 23.55], [-1.6, 4.79, 22.72], [0.55, 4.8, 21.81], [-0.49, 5.9, 20.87], [-0.63, 3.82, 20.35], [1.59, 7.98, 36.77], [1.6, 5.85, 36.25], [2.66, 9.05, 35.29], [2.66, 6.92, 34.39], [2.66, 9.05, 33.56], [1.6, 5.86, 32.71], [1.6, 7.98, 31.84], [3.72, 7.98, 30.98], [2.66, 9.05, 30.04], [2.66, 6.92, 29.38], [2.66, 9.05, 27.73], [2.66, 6.92, 27.07], [1.6, 7.98, 26.13], [3.72, 7.98, 25.27], [1.6, 7.98, 24.4], [2.66, 6.92, 23.54], [0.54, 6.93, 22.7], [2.65, 6.93, 21.79], [1.6, 7.98, 20.84], [1.62, 5.77, 20.25], [-2.66, 3.73, 36.77], [3.72, 7.98, 36.25], [-1.6, 4.79, 35.29], [-1.6, 2.66, 34.39], [-1.6, 4.79, 33.56], [3.72, 7.98, 32.71], [-2.66, 3.73, 31.84], [-0.53, 3.73, 30.98], [-1.6, 4.79, 30.04], [-1.6, 2.66, 29.38], [-1.6, 4.79, 27.73], [-1.6, 2.66, 27.07], [-2.66, 3.73, 26.13], [-0.53, 3.73, 25.27], [-2.66, 3.73, 24.41], [-1.6, 2.66, 23.55], [2.65, 9.04, 22.7], [-1.6, 2.64, 21.81], [-2.71, 3.68, 20.87], [3.81, 7.96, 20.25]], "largest_force_eV_per_A": 0.035}, "run_times": ["structure search with the learned potential PET-MAD and D3 (276 atoms): 283 s on 16 vCPUs (Intel Xeon).", "r²SCAN+rVV10 relaxation of a slab in our DFT code, 2 runs (276 atoms): 5,151 to 6,510 s each on 16 vCPUs (Intel Xeon).", "r²SCAN+rVV10 single point of a slab in our DFT code (276 atoms): 2,830 s on 60 vCPUs (Intel Xeon).", "r²SCAN+rVV10 relaxation of a slab in our DFT code, 2 runs (96 to 180 atoms): 125 to 138 s each on 16 vCPUs (Intel Xeon).", "r²SCAN+rVV10 single point of a slab in our DFT code, 2 runs (96 to 180 atoms): 260 to 347 s each on 16 vCPUs (Intel Xeon)."]}